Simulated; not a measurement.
{"formula": "Li3Ac2InPb4", "space_group": "P-4m2", "property": "optical response and colour of a metal", "method": {"name": "r²SCAN", "program": "dft", "known_error": "In our tests on 21 metals, its reflectance near 633 nm missed the measured one by 4 percentage points in the median, but by 19 to 28 in copper, TiN and AuAl₂, and in an earlier test by 38 in VN."}, "notes": ["The spectrum is that of independent particles, without local fields or spin–orbit coupling. The free electrons' damping isn't calculated, but taken as 0.1 eV. The transitions between bands are smeared by 0.1 eV, and their lifetimes, which would smooth peaks and dips, are left out.", "A reflectance is a flat surface's at normal incidence, and the colour is that of its mirror reflection in daylight. They and ε are means over polarisations. The film is free-standing and has that mean ε, and the sunlight is AM1.5G. The sphere is far smaller than the wavelength, and a value for a range is a mean over photon energy.", "The lowest plasmon is taken as the first energy at which ε₁ rises through zero with an ε₂ under 2, or under 5 if that zero is sharp. The strongest peak of energy loss can lie far higher. Over 8 eV ε₁ often grazes zero, so the plasmon can be many eV wide, and another zero could have counted. Its energy hasn't been tested against measurement."], "values": {"unscreened_plasma_energy_of_free_electrons_eV": 3.13, "least_unscreened_plasma_energy_over_polarisations_eV": 0.66, "polarisation_of_plasmon_and_onset": "across c", "lowest_plasmon_eV": 11.89, "interband_onset_eV": null, "reflectance_percent": {"450 nm": 57, "550 nm": 56, "633 nm": 51, "650 nm": 50}, "permittivity_at_633_nm": {"ε1": 9.4, "ε2": 22}, "interband_ε2": {"0.5 eV": 22, "0.75 eV": 16, "1 eV": 17, "1.25 eV": 20, "1.5 eV": 18, "2 eV": 23, "3 eV": 18, "5 eV": 5.1}, "colour_CIELAB": {"L*": 79, "a*": -2, "b*": -2, "C*": 3}, "sunlight_absorbed_by_an_opaque_piece_percent": 45, "daylight_through_a_10_nm_film_percent": 17, "width_of_hyperbolic_range_eV": 0.54, "absorption_of_a_small_sphere_in_water_um2_per_um3": {"400 to 700 nm": 11, "700 to 1350 nm": 6.0}, "mean_interband_ε2_from_800_to_2500_nm": 18}, "structure": {"cell": {"a": 4.766, "c": 11.843}, "sites": [["Li", "1a", 0, 0, 0], ["Li", "2g", 0, 0.5, 0.3774], ["Ac", "2g", 0, 0.5, 0.7391], ["In", "1b", 0.5, 0.5, 0], ["Pb", "1c", 0.5, 0.5, 0.5], ["Pb", "1d", 0, 0, 0.5], ["Pb", "2g", 0, 0.5, 0.1523]], "relaxed_in": "r²SCAN", "starting_structure": "a calculated one from the Alexandria database"}, "ground_state": {"method": "r²SCAN", "program": "dft", "energy_above_hull_meV_per_atom": 0, "magnetic_order": "none"}, "notes_on_the_results": {"notes": ["The free electrons' plasma energy is 3.13 eV (3.8 across c and 0.7 along c). The plasmon is given for light polarised across c, where the crystal conducts best. That polarisation's ε₁ first rises through zero at 1.17 eV, but with an ε₂ of 17 that is too damped to count as a plasmon. The lowest zero that is sharp, or has little loss, is the plasmon at 11.89 eV.", "Up to 8 eV, the mean ε₂ of the transitions between bands has a local peak of 27 at 2.2 eV. For light polarised across c, the ε₂ of the transitions between bands is already over 1 at 0.3 eV, the lowest energy that is looked at, so no onset is given. A clear window, in which it stays under 1 just above the plasmon, is looked for only where the plasmon lies under 5 eV.", "At 633 nm, depending on the polarisation, it reflects 49% across c and 54% along c, a contrast of 5 points.", "The absorption of a small sphere of it in water has no strong, clear peak between 0.5 and 5 eV, but rises to 96 μm² per μm³ by 5 eV. The sphere's plasmon needs ε₁ near −3.5 and a small ε₂.", "From 0.3 eV, the lowest energy that is looked at, to 0.84 eV the crystal is hyperbolic: ε₁ is negative for one polarisation and positive for another, and in both larger in size than ε₂. The loss matters least at 0.52 eV, where ε is −84 + 35i across c and 32 + 11i along c. Its upper end is set by the negative ε₁, and just beyond it ε is −17 + 17i across c."]}, "run_times": {"this_property": ["r²SCAN single point with independent-particle optics (10 atoms, 256 k-points, 98 empty bands, k·p interpolation between the k-points): 20 min on 4 vCPUs (AMD EPYC)."]}}